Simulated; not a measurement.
{"formula": "CaTiO3", "space_group": "Pm-3m", "property": "surface energy and band edges", "of": {"face": "(2 1 0)", "termination": "half a plane of CaO, with TiO2 at 0.86 Å beneath it as cut"}, "method": {"name": "r²SCAN on a slab, with HSE06 for the band edges that are marked so", "program": "dft", "known_error": "In our tests on ten faces, ionisation energies were on average 0.4 eV off in HSE06 and 0.8 in r²SCAN, and up to 1.1 and 1.7 too low (MgO), and seven faces' affinities 0.3 and 0.4 eV off on average, and up to 0.9 and 1.2; the surface energy is untested."}, "notes": ["The cut leaves half of one plane on each side, and a face that ends in a whole plane can have very different values.", "The cut breaks 30.1 Ca–O (2.72 Å) and 9.0 Ti–O (1.93 Å) bonds per nm², for the two new faces together.", "The slab is bare and stoichiometric. A learned potential (PET-OMat) chose its cut and starting positions, from which r²SCAN relaxed it, with its middle held. A reconstruction may have been missed.", "The remaining notes are on the crystal's structure and ground state.", "The gap in r²SCAN is typically 20 to 30% too narrow, by our tests."], "caution": "Some of these results are doubtful; see the notes after them.", "values": {"surface_energy_J_per_m2": null, "ionisation_energy_eV": 6.16, "electron_affinity_eV": 3.84, "ionisation_energy_hse06_eV": 6.84, "electron_affinity_hse06_eV": 3.43, "gap_at_face_eV": 2.33, "tensile_surface_stress_averaged_over_directions_N_per_m": 1.4, "outer_atoms_move_out_from_slab_middle_A": {"Ca": -0.21, "O": -0.17}}, "structure": {"cell": {"a": 3.852}, "sites": [["Ca", "1a", 0, 0, 0], ["Ti", "1b", 0.5, 0.5, 0.5], ["O", "3c", 0, 0.5, 0.5]], "relaxed_in": "r²SCAN", "starting_structure": "a calculated one from the Materials Project", "slab": {"atoms": 90, "thickness_A": 15.5, "surface_cell": {"a": 7.7, "b": 8.61, "gamma": 90.0}}}, "ground_state": {"method": "r²SCAN", "program": "dft", "energy_above_hull_meV_per_atom": 66, "magnetic_order": "none"}, "notes_on_the_results": {"notes": ["Relaxed in a learned potential, the crystal would itself distort in this face's cell. That may have lowered the surface energy by up to 0.33 J/m², so it isn't given as a value. The slab's free planes may have distorted too, so its other values are less sure.", "Relaxing moves O atoms by up to 1.8 Å, so the values are of a face that has rearranged, and may no longer end as it was cut.", "The surface energy isn't converged with thickness: a thinner slab gives 1.24 J/m².", "The surface stress isn't converged with thickness: a thinner slab gives 1.9 N/m.", "Another cut of this face gives 1.22 J/m², as the mean of its two sides.", "The remaining notes are on the crystal's structure and ground state.", "The crystal lies 66 meV per atom above another structure of this formula, a measured one (COD 1567488) in space group Pnma."]}, "run_times": {"this_property": ["The learned potential PET-OMat, first guess at the structure, which DFT may not use (5 atoms): 8 s on 4 vCPUs (AMD EPYC).", "The learned potential PET-OMat, screening and relaxations of candidate slabs, 3 runs (at most 128 atoms): from 84 s (1 face) to 3.4 min (7 faces) on 16 vCPUs (AMD EPYC), summing to 6.8 min.", "r²SCAN single point, 10 runs: from 6 s (5 atoms, 252 k-points) to 1.9 min (40 atoms, 18 k-points, cell with vacuum) on 4 vCPUs (Intel Xeon), summing to 7.3 min.", "r²SCAN single point, 7 runs (cell with vacuum): from 21 s (60 atoms, 9 k-points) to 60 s (90 atoms, 9 k-points) on 16 vCPUs (Intel Xeon), summing to 4.6 min.", "r²SCAN relaxation in a fixed cell (20 atoms, 25 k-points, cell with vacuum, 5 steps): 39 s on 4 vCPUs (Intel Xeon).", "r²SCAN relaxation in a fixed cell, 8 runs (cell with vacuum): from 17 s (30 atoms, 25 k-points, 6 steps) to 2.3 min (60 atoms, 15 k-points, 12 steps) on 16 vCPUs (Intel Xeon), summing to 8.9 min.", "r²SCAN single point with band energies, 5 runs (cell with vacuum): from 22 s (30 atoms, 36 k-points, bands at 23 k-points) to 2.3 min (90 atoms, 9 k-points, bands at 16 k-points) on 16 vCPUs (Intel Xeon), summing to 6.1 min.", "r²SCAN single point with band energies, 2 runs (5 atoms, bands at 1 k-point): 4 s (256 k-points) and 5 s (108 k-points) on 4 vCPUs (Intel Xeon).", "HSE06 single point (5 atoms, 256 k-points): 6 s on 16 vCPUs (AMD EPYC).", "HSE06 single point, 3 runs (cell with vacuum): from 41 s (20 atoms, 16 k-points) to 3.1 min (60 atoms, 4 k-points) on 16 vCPUs (Intel Xeon), summing to 5.0 min.", "r²SCAN relaxation in a fixed cell (40 atoms, 15 k-points, cell with vacuum, 7 steps): 2.5 min on 4 vCPUs (Intel Xeon Platinum 8488C).", "r²SCAN single point, 2 runs: 4 s (10 atoms, 126 k-points) and 67 s (40 atoms, 18 k-points, cell with vacuum) on 4 vCPUs (Intel Xeon 6975P-C).", "Together these used 9.2 vCPU-hours.", "These runs were for 5 cuts of its faces together."]}}